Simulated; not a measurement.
{"formula": "Sr2ZnAs", "space_group": "Amm2", "property": "plasma frequency and Fermi velocity", "method": {"name": "r²SCAN+rVV10", "program": "The DFT code and BoltzTraP2 26.3.1", "known_error": "In our tests on 28 metals, its plasma frequencies missed the measured ones by 13% in the median and were mostly too high, most of all in the magnets Fe and FeSn, at 1.7 and 2.6 times the measured."}, "notes": ["BoltzTraP2 interpolated the bands from 760 irreducible k-points. The sums over the Fermi surface are at 300 K, without spin–orbit coupling. The plasma frequency is Drude's, unscreened. All electrons are taken to have one mean free path λ, which isn't calculated. Correlations that make electrons heavier are left out."], "caution": "Some of these results are doubtful; see the notes after them.", "values": {"plasma_frequency_eV": 2.34, "rms_fermi_velocity_1e5_m_per_s": 4.36, "resistivity_times_mean_free_path_1e-16_ohm_m2": 41.2, "lowest_plasma_frequency_eV": 0.96, "highest_plasma_frequency_eV": 3.81, "resistivity_times_mean_free_path_along_best_axis_1e-16_ohm_m2": 16.6, "resistivity_times_mean_free_path_along_worst_axis_1e-16_ohm_m2": 170}, "structure": {"cell": {"a": 4.376, "b": 4.525, "c": 11.588}, "sites": [["Sr", "2a", 0, 0, 0], ["Sr", "2b", 0.5, 0, 0.276], ["Zn", "2a", 0, 0, 0.7094], ["As", "2b", 0.5, 0, 0.5641]], "relaxed_in": "r²SCAN+rVV10", "starting_structure": "a calculated one from the Alexandria database"}, "ground_state": {"method": "r²SCAN+rVV10", "program": "dft", "energy_above_hull_meV_per_atom": 114, "magnetic_order": "none"}, "notes_on_the_results": {"notes": ["The plasma frequency is 3.81 eV along b, 1.02 along c and 0.96 along a, with a root mean square of 2.34. On their own k-mesh, these sums have 0.32 states per eV and atom at the Fermi level.", "The resistivity times λ is 16.6 × 10⁻¹⁶ Ω m² along b, 148 along c and 170 along a, with a harmonic mean of 41.2.", "Its free electrons move almost only along one direction. Such a metal often opens a gap by a Peierls distortion, which needs a larger cell or less symmetry than the relaxation allows."]}, "run_times": {"this_property": ["r²SCAN+rVV10 single point with band energies (4 atoms, 420 k-points, bands at 125 k-points): 23 s on 4 vCPUs (Intel Xeon).", "r²SCAN+rVV10 single point with band energies, 4 runs (4 atoms, 420 k-points): from 7 s (bands at 288 k-points) to 17 s (bands at 760 k-points) on 16 vCPUs (AMD EPYC), summing to 46 s.", "BoltzTraP2, band interpolation and Boltzmann transport, 3 runs (4 atoms, 2 bands): from 3 s (125 irreducible k-points) to 6 s (760 irreducible k-points) on 4 vCPUs (AMD EPYC), summing to 12 s.", "Together these used 15 vCPU-minutes."]}}